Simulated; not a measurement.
{"formula": "Ca3CeTh2P6", "space_group": "C2/m", "property": "Bader charges", "method": {"name": "r²SCAN+rVV10, with Bader's analysis of the density", "program": "our DFT code", "known_error": "In our tests on over 100 crystals, our DFT code's and VASP's mean charges of an element differed by 0.01 e in the median, and by about 0.3 e at most, in perchlorates, where our DFT code's match a calculation with all the electrons."}, "notes": ["A Bader charge is not an oxidation state: in a salt it's usually smaller, and in an alloy it also counts how the atoms share the space.", "Our own script averages the atoms' charges, and gives any maximum of the density on a bond between two like atoms of a non-metal or metalloid to those atoms.", "The values leave out spin–orbit coupling.", "The remaining notes are on the crystal's structure and ground state.", "r²SCAN leaves the 4f electron of trivalent Ce at the Fermi level, which can make an insulator a metal. A partly filled 4f shell has several states in r²SCAN, and a calculation can end in one that is up to 0.1 eV per atom above the lowest."], "caution": "The crystal's structure or ground state is in some doubt; see the notes after the results.", "structure": {"cell": {"a": 7.218, "b": 12.501, "c": 7.106, "beta": 109.79}, "sites": [["Ca", "2a", 0, 0, 0], ["Ca", "4g", 0, 0.3333, 0], ["Ce", "2d", 0, 0.5, 0.5], ["Th", "4h", 0, 0.1666, 0.5], ["P", "4i", 0.2498, 0, 0.737], ["P", "8j", 0.244, 0.3353, 0.7378]], "relaxed_in": "r²SCAN+rVV10", "starting_structure": "a calculated one from the Alexandria database"}, "values": {"mean_charges_e": {"Ca": 1.46, "Ce": 1.73, "Th": 2.08, "P": -1.71}, "mean_basin_volumes_Å3": {"Ca": 14.0, "Ce": 19.7, "Th": 22.0, "P": 32.7}}, "ground_state": {"method": "r²SCAN+rVV10", "program": "our DFT code", "energy_above_hull_meV_per_atom": 1, "magnetic_order": "none"}, "notes_on_the_results": {"notes": ["The remaining notes are on the crystal's structure and ground state.", "At its size, the gap in r²SCAN+rVV10 is typically 20 to 40% too narrow, by our tests, and can be under half the real one.", "Its Ce comes out tetravalent, with no moment, which is doubtful in a compound without N, O, F or Cl: in our tests Ce was trivalent in all 30 such compounds that had a gap and a measured structure, though most of their formulas ask for that. So the real crystal, if it exists, may have moments on Ce, and then a narrower gap or none, whatever the method's usual error."]}, "run_times": {"this_property": ["Our DFT code, r²SCAN+rVV10 single point with Bader charges (12 atoms, 150 k-points): 21 s on 16 vCPUs (Intel Xeon)."]}}